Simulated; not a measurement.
{"formula": "Li2HgS2", "space_group": "C2/m", "property": "spin–orbit splittings at the band edges", "method": {"name": "r²SCAN with spin–orbit coupling", "program": "dft", "known_error": "In our tests on 11 semiconductors with no atom heavier than tellurium, r²SCAN's split-off energies were typically 5% under the measured ones (in Carrier and Wei, arXiv:cond-mat/0403409), while its gaps are usually too narrow, and its spin splittings have had only one test against measurement (Sakano et al., arXiv:1205.3005)."}, "notes": ["The bands, and so the gap, were made self-consistent with spin–orbit coupling, with no atom moved.", "The crystal has an inversion, which with time reversal keeps every level twofold, so no band's spins are split.", "Coordinates of k are in the reciprocal axes of the conventional cell.", "The remaining notes are on the crystal's structure and ground state.", "The gap in r²SCAN is typically 20 to 30% too narrow, by our tests."], "caution": "The crystal's structure or ground state is in some doubt; see the notes after the results.", "values": {"r²SCAN_gap_without_the_coupling_eV": 2.75, "r²SCAN_gap_with_the_coupling_eV": 2.75, "valence_top_at": "zone-boundary point k = (0, 0, 0.5)", "conduction_bottom_at": "Γ", "valence_spin_splitting_meV": 0, "valence_spin_splitting_coefficient_α_eV_Å": 0, "conduction_spin_splitting_meV": 0, "conduction_spin_splitting_coefficient_α_eV_Å": 0}, "structure": {"cell": {"a": 13.835, "b": 4.331, "c": 9.503, "beta": 127.26}, "sites": [["Li", "4i", 0.0477, 0, 0.1895], ["Li", "4i", 0.3364, 0, 0.0436], ["Hg", "4i", 0.3244, 0, 0.3909], ["S", "4i", 0.1768, 0, 0.0836], ["S", "4i", 0.451, 0, 0.6959]], "relaxed_in": "r²SCAN", "starting_structure": "a calculated one from the Alexandria database"}, "ground_state": {"method": "r²SCAN", "program": "dft", "energy_above_hull_meV_per_atom": 41, "magnetic_order": "none"}, "notes_on_the_results": {"notes": ["Without the coupling, neither edge is a threefold level that lies clear of the other bands, so no split-off energy is given.", "The remaining notes are on the crystal's structure and ground state.", "Learned potentials relaxed some other structures of this formula and put them higher, and DFT didn't calculate them, so one may still be lower."]}, "run_times": {"this_property": ["r²SCAN+SOC single point with band energies (10 atoms, 48 k-points, with a search for the band edges over many further k-points): 4 s on 16 vCPUs (AMD EPYC)."]}}